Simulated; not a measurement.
{"reaction": "WCl5(OH) → WCl4(OH) + Cl", "what": "Loss of Cl from pentachloro(hydroxo)tungsten as a radical, in the gas", "ligands": {"OH": "hydroxo"}, "about": "Each species is calculated as one uncharged molecule in vacuum, in its lowest form found, whatever its form in a real solid, liquid or vapour. Molecules are chosen to fill series, and some have never been made.", "series": ["Loss of Cl from WCl5Z as a radical, in the gas", "Loss of Cl from WClₙ(OH)₆₋ₙ as a radical, in the gas"], "method": {"program": "The DFT code, in Gaussian basis sets, with all electrons and scalar relativity (X2C).", "structures": "Shapes, conformers and spins were searched with the learned potential OrbMol-v2. The lowest few of each spin were then relaxed in PBE0-D3(BJ), which also gave the harmonic vibrations. That used x2c-TZVPPall on C and H, and the energies' basis on other atoms.", "energies": "Single points on those structures, each with a search for lower electronic states, in x2c-TZVPPall (quadruple zeta from K on) with added diffuse functions, and with no counterpoise correction. Open shells are unrestricted, and so is a singlet where that lowers it. Each species has the spin that is lowest in ωB97M-V, which is the main method. ωB97M(2) is a double hybrid. Its second-order term can fail badly for a partly filled d shell, above all in the first row.", "CCSD(T)": "On restricted Hartree–Fock orbitals, in x2c-TZVPPall, plus MP2's change on going to x2c-QZVPPall with added diffuse functions. Hf to Hg instead have cc-pwCVTZ-PP and cc-pwCVQZ-PP, with core potentials. The valence is correlated, with any shells just under it, and the rest is frozen. It isn't extrapolated to a complete basis.", "thermal_terms": "An ideal gas at 1 bar, of rigid rotors with PBE0-D3(BJ)'s unscaled harmonic vibrations. The entropy of modes under about 100 cm⁻¹ is damped by Grimme's formula. Only one conformer counts, so entropies and free energies of floppy molecules are rough. All the methods share these terms, and the spin–orbit shift.", "charges_and_bond_orders": "Intrinsic charges and spin populations come from the DFT code's own form of intrinsic atomic orbitals, and bond orders are Wiberg–Mayer indices in similar orbitals.", "spin_orbit_coupling": "Its shift is that of self-consistent two-component PBE0, in a triple-zeta basis with spin–orbit core potentials on heavy atoms. A light degenerate radical has its first-order lowering instead, and a free F, Cl or Br atom has its hydride's shift plus that lowering (an atom's from the DFT code's built-in PBE atom)."}, "check_against_measurements": "On 30 measured transition metals' bond enthalpies (nearly all to F, Cl or methyl, and none of them to Zr or Hf), ωB97M-V is off by a mean of 18 kJ/mol (4.8%), and passes the marks that were set beforehand. Its changes between like molecules are 23% off, and 47 of the 49 clear ones have the right sign. The other methods' mean errors are PBE0-D3(BJ) 3.7%, r²SCAN-D4 6.2%, ωB97M(2) 5.3%, CCSD(T) 3.8% on 25. CCSD(T)'s leaves out 1 case with a free Cu atom or opposed spins, withheld by a rule made after this check showed that such values can be far off.", "check_of_the_search": "Of 139 random reactions that were searched again, with 2.5 times the effort and other random starts, 0 of 263 species and 2 of 32 saddles came out over 4 kJ/mol lower. The largest fall in a barrier was 41 kJ/mol (13%). The reaction enthalpies moved by a mean of 0.1 kJ/mol (0.04%). That leaves out 1 whose repeat hadn't ended.", "products_less_reactants": {"enthalpy_at_298_K_kJ_per_mol": {"ωB97M-V": 185.0, "PBE0-D3(BJ)": 211.5, "r²SCAN-D4": 238.5, "ωB97M(2)": 206.4, "CCSD(T)": 198.2}, "agreement": "The 5 values agree on its sign. They span 54 kJ/mol, or 29% of ωB97M-V's.", "its_parts_kJ_per_mol": {"ωB97M-V electronic energy": 197.5, "spin–orbit shift": -11.0, "PBE0-D3(BJ) zero-point energy": -3.6, "heating to 298 K": 2.0}, "PBE0-D3(BJ)_entropy_at_298_K_J_per_mol_K": 142, "ωB97M-V_Gibbs_energy_at_1_bar_kJ_per_mol": {"298 K": 142, "500 K": 114, "700 K": 85}, "D3(BJ)_dispersion's_part_of_PBE0's_value_kJ_per_mol": 11.6}, "the_broken_bond_in_PBE0-D3(BJ)": {"ligand": "Cl", "distances_Å": {"W–Cl": 2.328}, "bond_order": 0.83, "relaxed_force_constant_N_per_m": 173, "ligand's_intrinsic_charge_e": -0.31, "ligand's_Bader_charge_e": -0.5, "electronic_energy_to_part_the_unrelaxed_fragments_kJ_per_mol": 316, "their_relaxation_afterwards_kJ_per_mol": {"the rest": -92, "the ligand": 0}}, "ceilings_on_the_rate": {"method": "A rough ceiling, as no path was searched: the equilibrium constant, times the rate at which the two products would rejoin if every collision of hard spheres 5 Å across did so, and at most kT/h. A barrier to rejoining, a change of spin or the need to line up makes the real rate lower, perhaps by powers of ten. It's the forward rate alone, in the high-pressure limit, so a small molecule at a reactor's pressure can be far slower, and a surface far faster. The rates aren't checked against measurements, and an error of 10 kJ/mol changes one 8-fold at 300 °C. The methods share their entropies, whose error can be tenfold too, and isn't in the spread.", "200 °C": {"log10_of_the_rate_per_s": {"ωB97M-V": -3.1, "PBE0-D3(BJ)": -6.1, "r²SCAN-D4": -9.0, "ωB97M(2)": -5.5, "CCSD(T)": -4.6}, "spread_across_methods_in_powers_of_ten": 5.9, "in_ωB97M-V": {"set_by": "the products' parting", "ΔH_kJ_per_mol": 185, "log10_of_the_prefactor_of_exp(−ΔH/RT)_per_s": 17.2}}, "300 °C": {"log10_of_the_rate_per_s": {"ωB97M-V": 0.4, "PBE0-D3(BJ)": -2.0, "r²SCAN-D4": -4.5, "ωB97M(2)": -1.6, "CCSD(T)": -0.8}, "spread_across_methods_in_powers_of_ten": 4.9, "in_ωB97M-V": {"set_by": "the products' parting", "ΔH_kJ_per_mol": 184, "log10_of_the_prefactor_of_exp(−ΔH/RT)_per_s": 17.2}}, "400 °C": {"log10_of_the_rate_per_s": {"ωB97M-V": 2.9, "PBE0-D3(BJ)": 0.8, "r²SCAN-D4": -1.3, "ωB97M(2)": 1.2, "CCSD(T)": 1.8}, "spread_across_methods_in_powers_of_ten": 4.2, "in_ωB97M-V": {"set_by": "the products' parting", "ΔH_kJ_per_mol": 184, "log10_of_the_prefactor_of_exp(−ΔH/RT)_per_s": 17.2}}}, "species": [{"species": "WCl5(OH)", "name": "pentachloro(hydroxo)tungsten", "formula": "HCl5OW", "spin": "singlet", "starts_relaxed": {"by the learned potential": 24, "by DFT, until clearly higher": 4}, "in_PBE0-D3(BJ)": {"bonds_to_the_centre": [{"ligand": "Cl", "count": 3, "distances_Å": {"W–Cl": 2.293}, "bond_order": 0.9, "relaxed_force_constant_N_per_m": 207, "ligand's_intrinsic_charge_e": -0.26}, {"ligand": "Cl", "count": 1, "distances_Å": {"W–Cl": 2.271}, "bond_order": 0.95, "relaxed_force_constant_N_per_m": 236, "ligand's_intrinsic_charge_e": -0.22}, {"ligand": "Cl", "count": 1, "distances_Å": {"W–Cl": 2.328}, "bond_order": 0.83, "relaxed_force_constant_N_per_m": 173, "ligand's_intrinsic_charge_e": -0.31}, {"ligand": "OH", "count": 1, "distances_Å": {"W–O": 1.848}, "bond_order": 1.06, "relaxed_force_constant_N_per_m": 384, "ligand's_intrinsic_charge_e": -0.2}], "angles_degrees": {"Cl–W–Cl": [87, 88, 89, 91, 97, 175, 176], "Cl–W–O": [84, 92, 93, 171]}, "centre's_charge_e": {"intrinsic": 1.5, "Bader": 2.75}, "dipole_moment_D": 1.9, "highest_filled_level_eV": -8.92, "orbital_gap_eV": 3.94, "zero_point_energy_kJ_per_mol": 52.9, "entropy_at_298_K_J_per_mol_K": 439, "strongest_harmonic_infrared_bands_[cm⁻¹,km/mol]": [[374, 132], [395, 226], [407, 43], [583, 316], [3874, 256]], "atoms_Å": "W 0.000 0.000 0.000; Cl 1.477 -1.576 -0.768; Cl -1.413 -1.680 0.583; Cl 1.187 0.050 1.951; Cl 1.378 1.728 -0.730; Cl -1.464 1.492 0.943; O -0.777 0.185 -1.666; H -0.557 0.794 -2.376"}}, {"species": "WCl4(OH)", "name": "tetrachloro(hydroxo)tungsten", "formula": "HCl4OW", "spin": "doublet", "⟨S²⟩_in_ωB97M-V": 0.754, "starts_relaxed": {"by the learned potential": 24, "by DFT, until clearly higher": 5}, "in_PBE0-D3(BJ)": {"bonds_to_the_centre": [{"ligand": "Cl", "count": 1, "distances_Å": {"W–Cl": 2.291}, "bond_order": 0.9, "relaxed_force_constant_N_per_m": 238, "ligand's_intrinsic_charge_e": -0.31}, {"ligand": "Cl", "count": 2, "distances_Å": {"W–Cl": 2.239}, "bond_order": 1.02, "relaxed_force_constant_N_per_m": 271, "ligand's_intrinsic_charge_e": -0.24}, {"ligand": "Cl", "count": 1, "distances_Å": {"W–Cl": 2.327}, "bond_order": 0.8, "relaxed_force_constant_N_per_m": 201, "ligand's_intrinsic_charge_e": -0.39}, {"ligand": "OH", "count": 1, "distances_Å": {"W–O": 1.84}, "bond_order": 1.07, "relaxed_force_constant_N_per_m": 420, "ligand's_intrinsic_charge_e": -0.23}], "angles_degrees": {"Cl–W–Cl": [90, 92, 114, 176], "Cl–W–O": [88, 89, 123]}, "centre's_charge_e": {"intrinsic": 1.42, "Bader": 2.44}, "centre's_intrinsic_spin_population": 0.84, "dipole_moment_D": 1.59, "highest_filled_level_eV": -6.85, "orbital_gap_eV": 2.45, "zero_point_energy_kJ_per_mol": 49.3, "entropy_at_298_K_J_per_mol_K": 417, "strongest_harmonic_infrared_bands_[cm⁻¹,km/mol]": [[269, 27], [369, 128], [397, 231], [683, 294], [3847, 194]], "atoms_Å": "W 0.000 0.000 0.000; Cl -1.608 1.131 -1.176; Cl -1.537 -0.951 1.321; Cl 0.851 1.909 0.804; Cl 1.681 -1.212 1.059; O 0.561 -0.755 -1.581; H 1.301 -1.370 -1.572"}}, {"species": "Cl", "name": "chlorine atom", "formula": "Cl", "smiles": "[Cl]", "spin": "doublet", "⟨S²⟩_in_ωB97M-V": 0.752}], "run_times": ["search over shapes, conformers and spins, with the learned potential OrbMol-v2, 2 runs (7 to 8 atoms): 27 to 38 s each on 4 vCPUs (AMD EPYC).", "PBE0-D3(BJ) relaxations and vibrations, in the DFT code (8 atoms): 789 s on 8 vCPUs (AMD EPYC).", "single points in four functionals, with PBE0's charges and bond orders, in the DFT code (8 atoms): 120 s on 8 vCPUs (AMD EPYC).", "PBE0-D3(BJ) relaxations and vibrations, in the DFT code, 2 runs (1 to 7 atoms): 5 to 2,129 s each on 4 vCPUs (AMD EPYC, Intel Xeon).", "single points in four functionals, with PBE0's charges and bond orders, in the DFT code, 2 runs (1 to 7 atoms): 7 to 191 s each on 4 vCPUs (AMD EPYC, Intel Xeon).", "PBE0 single points without and with spin–orbit coupling, in the DFT code, 3 runs (2 to 8 atoms): 3 to 82 s each on 4 vCPUs (AMD EPYC).", "CCSD(T) in a triple-zeta basis, and MP2 in a quadruple-zeta one, in the DFT code, 2 runs (7 to 8 atoms): 189 to 583 s each on 16 vCPUs (AMD EPYC).", "CCSD(T) in a triple-zeta basis, and MP2 in a quadruple-zeta one, in the DFT code (1 atoms): 4 s on 4 vCPUs (AMD EPYC).", "PBE0-D3(BJ) single points of the two unrelaxed fragments, in the DFT code (7 atoms): 43 s on 4 vCPUs (AMD EPYC)."]}